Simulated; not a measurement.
{"formula": "Tl2PbNp3O12", "space_group": "C2/m", "property": "magnetic ground state among collinear orders", "method": {"name": "r²SCAN+U (U = 1 eV on Np)", "program": "dft", "known_error": "Our tests don't give its error for the magnetic order of a compound of Np or Pu, and it can choose the wrong order, or give one to a crystal that really has none."}, "notes": ["The moments are spins alone, and a site's is that within a sphere whose radius is about 0.4 of its atom's shortest bond.", "A label such as Np1 counts that element's sites, in the structure's order.", "The values with spin–orbit coupling rest on a further run, with no atom moved and the spins started along c. All the others leave it out. A small change in an actinide's spin doesn't show that the coupling matters little.", "The moments on neptunium are the spins alone, without the orbital moment, which opposes the spin and is usually as large or larger. The real moments on neptunium, and their order, may be quite different, or they may vanish.", "The ground state's two gaps alone don't show whether spin–orbit coupling has inverted the bands.", "With spin–orbit coupling a gap in r²SCAN+U is usually too narrow, unless the bands are inverted, so it needn't be nearer the real one than the gap without.", "With a U, an order of the f orbitals can distort a crystal far more than it really does."], "caution": "Some of these results are doubtful; see the notes after them.", "values": {"magnetic_order": "ferromagnetic", "kind_of_order_is_decided_in_this_method": false, "net_moment_μB_per_formula_unit": 1.0, "magnetisation_T": 0.038, "site_moments_μB": {"Np1": 0.88, "O1": -0.04}, "with_spin_orbit": {"sizes_of_spin_moments_μB": {"Np": {"from": 0.01, "to": 0.81}}, "net_spin_moment_μB_per_formula_unit": 0.94}, "without_it_on_the_same_k_points": {"sizes_of_spin_moments_μB": {"Np": {"from": 0.01, "to": 0.88}}, "net_spin_moment_μB_per_formula_unit": 1.0}, "list_of_orders": [{"order": "spins opposed in all of the Np1–Np1 pairs at 7.14 Å and all at 7.20 Å", "energy_meV_per_magnetic_atom": -0.1}, {"order": "parallel spins", "energy_meV_per_magnetic_atom": 0}, {"order": "spins opposed in all of the Np1–Np1 pairs at 7.14 Å and half at 7.20 Å", "energy_meV_per_magnetic_atom": 0.1}, {"order": "spins opposed in none of the Np1–Np1 pairs at 7.14 Å and half at 7.20 Å", "energy_meV_per_magnetic_atom": 0.2}]}, "structure": {"cell": {"a": 11.917, "b": 8.087, "c": 7.138, "beta": 116.2}, "sites": [["Tl", "4i", 0.3813, 0, 0.5884], ["Pb", "2a", 0, 0, 0], ["Np", "2c", 0, 0, 0.5], ["Np", "4e", 0.25, 0.25, 0], ["O", "4i", 0.1353, 0, 0.4401], ["O", "4i", 0.2556, 0, 0.1063], ["O", "8j", 0.0818, 0.1863, 0.7479], ["O", "8j", 0.16, 0.2993, 0.1438]], "relaxed_in": "r²SCAN+U (U = 1 eV on Np)", "starting_structure": "a calculated one from the Alexandria database"}, "ground_state": {"method": "r²SCAN+U", "program": "dft", "energy_above_hull_meV_per_atom": 115}, "notes_on_the_results": {"notes": ["By their coarse meshes of k-points, the list's energies can be several meV off.", "The crystal's relaxation began in space group R-3m with 18 atoms in the primitive cell, and didn't keep that symmetry.", "The magnetic order is undecided, since the lowest states are too close to rank with confidence. One of them has opposed spins and no net moment, and the values are for another. The spins lie 7.1 Å or more apart and hardly couple, so they would be paramagnetic at all but the lowest temperatures.", "This is the lowest state found from seven collinear starts. The list's distances and energies, per magnetic atom, are from rougher runs with fewer k-points, on the structure relaxed from parallel spins. With the full k-points, and relaxed only where that promised a gain, the best other state lies within 0.1 meV per magnetic atom of it. The list leaves out further states, from +0.3 up. The atoms that count as magnetic here are 1/3 of the Np.", "The electrons with a U may settle in several states, and this is the lowest that a search found in this cell. The orbitals with a U have less symmetry than the starting structure, and the atoms were free to follow. A run that starts from free atoms' orbitals, with high parallel spins, ends instead in a metal with moments of 0.3 μB. That lies 18 meV per atom above the lowest state that a search of the orbitals finds, with both on a starting guess that a learned potential had relaxed and DFT hadn't."]}}